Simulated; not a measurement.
{"formula": "LiCdP", "space_group": "F-43m", "property": "cell", "units": {"volume": "Å³ per atom", "a": "Å"}, "notes": ["A calculated cell leaves out zero-point and thermal expansion, unless its method names them.", "The starting structure is a calculated one from the Open Quantum Materials Database, with 3 atoms in the primitive cell.", "A method without structure_from relaxed the crystal itself. Its time sums all of its runs on this crystal, with any search of magnetic orders. A method with structure_from starts from that ground state, whose runs its time leaves out, and so does one with relaxed_again_from, which then relaxes the crystal by its own method. Runs on elements and free atoms, which many crystals share, are mostly left out too. Machines differ, so like runs' times can differ severalfold. K-points are counted before symmetry."], "calculated": {"the local density approximation": [{"method": "LDA", "program": "our DFT code", "values": {"volume": 17.67, "a": 5.963}, "vCPU_hours": 0.034, "longest_run": "Our DFT code, LDA relaxation (3 atoms, 7×7×7 k-mesh, 4 steps): 4 s on 4 vCPUs (AMD EPYC)"}], "GGAs": [{"method": "AM05", "program": "VASP 6.6.1", "values": {"volume": 18.38, "a": 6.042}}, {"method": "BLYP", "program": "our DFT code", "values": {"volume": 20.3, "a": 6.245}, "vCPU_hours": 0.043, "longest_run": "Our DFT code, BLYP relaxation (3 atoms, 7×7×7 k-mesh, 5 steps): 5 s on 4 vCPUs (AMD EPYC)"}, {"method": "PBE", "program": "VASP 6.6.1", "values": {"volume": 19.14, "a": 6.125}}, {"method": "PBE", "program": "our DFT code", "values": {"volume": 19.16, "a": 6.126}, "vCPU_hours": 0.031, "longest_run": "Our DFT code, PBE relaxation (3 atoms, 7×7×7 k-mesh, 5 steps): 4 s on 4 vCPUs (AMD EPYC)"}, {"method": "PBEsol", "program": "our DFT code", "values": {"volume": 18.32, "a": 6.036}, "vCPU_hours": 0.032, "longest_run": "Our DFT code, PBEsol single point with band energies (3 atoms, 432 k-points, bands at 83 k-points): 5 s on 4 vCPUs (AMD EPYC)"}, {"method": "PBEsol", "program": "VASP 6.6.1", "values": {"volume": 18.31, "a": 6.034}}, {"method": "revPBE", "program": "our DFT code", "values": {"volume": 19.69, "a": 6.182}, "vCPU_hours": 0.032, "longest_run": "Our DFT code, revPBE relaxation (3 atoms, 7×7×7 k-mesh, 5 steps): 5 s on 4 vCPUs (AMD EPYC)"}, {"method": "RPBE", "program": "our DFT code", "values": {"volume": 19.84, "a": 6.198}, "vCPU_hours": 0.03, "longest_run": "Our DFT code, RPBE relaxation (3 atoms, 7×7×7 k-mesh, 5 steps): 4 s on 4 vCPUs (AMD EPYC)"}], "GGAs with dispersion forces": [{"method": "BEEF-vdW", "program": "VASP 6.6.1", "values": {"volume": 19.43, "a": 6.155}}, {"method": "optB86b-vdW", "program": "VASP 6.6.1", "values": {"volume": 18.76, "a": 6.084}}, {"method": "optB88-vdW", "program": "VASP 6.6.1", "values": {"volume": 19.04, "a": 6.114}}, {"method": "PBE+D3", "program": "our DFT code", "values": {"volume": 18.15, "a": 6.017}, "vCPU_hours": 0.032, "longest_run": "Our DFT code, PBE+D3 relaxation (3 atoms, 7×7×7 k-mesh, 4 steps): 4 s on 4 vCPUs (AMD EPYC)"}, {"method": "rev-vdW-DF2", "program": "VASP 6.6.1", "values": {"volume": 18.83, "a": 6.091}}, {"method": "revPBE+D3", "program": "our DFT code", "values": {"volume": 17.72, "a": 5.969}, "vCPU_hours": 0.038, "longest_run": "Our DFT code, revPBE+D3 relaxation (3 atoms, 7×7×7 k-mesh, 5 steps): 4 s on 4 vCPUs (AMD EPYC)"}, {"method": "rVV10", "program": "VASP 6.6.1", "values": {"volume": 19.45, "a": 6.157}}, {"method": "vdW-DF-cx", "program": "VASP 6.6.1", "values": {"volume": 18.65, "a": 6.072}}, {"method": "vdW-DF2", "program": "VASP 6.6.1", "values": {"volume": 20.76, "a": 6.292}}, {"method": "vdW-DF3-opt2", "program": "VASP 6.6.1", "values": {"volume": 18.7, "a": 6.077}}], "meta-GGAs": [{"method": "LAK", "program": "VASP 6.6.1", "values": {"volume": 19.8, "a": 6.194}}, {"method": "MS2", "program": "VASP 6.6.1", "values": {"volume": 18.59, "a": 6.065}}, {"method": "r²SCAN", "program": "our DFT code", "values": {"volume": 18.84, "a": 6.092}, "vCPU_hours": 0.033, "longest_run": "Our DFT code, r²SCAN single point (3 atoms, 9×9×9 k-mesh): 6 s on 4 vCPUs (Intel Xeon)"}, {"method": "r²SCAN", "program": "VASP 6.6.1", "values": {"volume": 18.81, "a": 6.089}}, {"method": "r²SCAN", "program": "ABINIT 10.8.3", "values": {"volume": 18.87, "a": 6.095}}, {"method": "r²SCAN+D3", "program": "our DFT code", "values": {"volume": 18.41, "a": 6.045}, "vCPU_hours": 0.032, "longest_run": "Our DFT code, r²SCAN+D3 single point (3 atoms, 6×6×6 k-mesh, spin-polarised): 4 s on 4 vCPUs (AMD EPYC)"}, {"method": "r²SCAN+D4", "program": "our DFT code", "values": {"volume": 18.62, "a": 6.068}, "vCPU_hours": 0.03, "longest_run": "Our DFT code, r²SCAN+D4 single point with band energies (3 atoms, 6×6×6 k-mesh, bands at 45 k-points): 5 s on 4 vCPUs (AMD EPYC)"}, {"method": "r²SCAN+rVV10", "program": "our DFT code", "values": {"volume": 18.62, "a": 6.068}, "vCPU_hours": 0.028, "longest_run": "Our DFT code, r²SCAN+rVV10 single point (3 atoms, 6×6×6 k-mesh, spin-polarised): 4 s on 4 vCPUs (AMD EPYC)"}, {"method": "SCAN", "program": "VASP 6.6.1", "values": {"volume": 18.68, "a": 6.075}}], "hybrid functionals": [{"method": "B3LYP", "program": "our DFT code", "values": {"volume": 19.63, "a": 6.176}, "vCPU_hours": 0.12, "longest_run": "Our DFT code, B3LYP relaxation (3 atoms, 5×5×5 k-mesh, 4 steps): 10 s on 16 vCPUs (Intel Xeon)"}, {"method": "HSE06", "program": "our DFT code", "values": {"volume": 18.84, "a": 6.092}, "vCPU_hours": 0.21, "longest_run": "Our DFT code, HSE06 relaxation (3 atoms, 5×5×5 k-mesh, 2 steps): 23 s on 16 vCPUs (Intel Xeon)"}, {"method": "HSE06", "program": "VASP 6.6.1", "values": {"volume": 18.81, "a": 6.089}}, {"method": "HSE06+D3", "program": "our DFT code", "values": {"volume": 17.73, "a": 5.97}, "vCPU_hours": 0.1, "longest_run": "Our DFT code, HSE06+D3 relaxation (3 atoms, 5×5×5 k-mesh, 5 steps): 8 s on 16 vCPUs (Intel Xeon)"}, {"method": "HSEsol", "program": "our DFT code", "values": {"volume": 18.29, "a": 6.032}, "vCPU_hours": 0.27, "longest_run": "Our DFT code, HSEsol single point with band energies (3 atoms, 7×7×7 k-mesh, bands at 2 k-points): 37 s on 16 vCPUs (Intel Xeon)"}, {"method": "PBE0", "program": "our DFT code", "values": {"volume": 18.79, "a": 6.086}, "vCPU_hours": 0.16, "longest_run": "Our DFT code, PBE0 relaxation (3 atoms, 5×5×5 k-mesh, 4 steps): 18 s on 16 vCPUs (Intel Xeon)"}, {"method": "r²SCAN0", "program": "our DFT code", "values": {"volume": 18.65, "a": 6.071}, "vCPU_hours": 0.19, "longest_run": "Our DFT code, r²SCAN0 relaxation (3 atoms, 5×5×5 k-mesh, 4 steps): 23 s on 16 vCPUs (Intel Xeon)"}, {"method": "r²SCANh", "program": "our DFT code", "values": {"volume": 18.77, "a": 6.084}, "vCPU_hours": 0.16, "longest_run": "Our DFT code, r²SCANh relaxation (3 atoms, 5×5×5 k-mesh, 4 steps): 14 s on 16 vCPUs (AMD EPYC)"}]}, "without_a_value": [{"methods": ["revTPSS in VASP"], "why": "Our set-up doesn't run it."}, {"methods": ["r²SCAN-L in VASP"], "why": "Our set-up doesn't run it."}, {"methods": ["OFR2 in VASP"], "why": "Our set-up doesn't run it."}]}